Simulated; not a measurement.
{"formula": "C15H11ClN2O3", "space_group": "P-1", "property": "band gap", "method": {"name": "HSE06, without phonons or spin–orbit coupling, but for the values that name the coupling", "program": "dft", "known_error": "In our tests on crystals of molecules or rare-gas atoms, HSE06's gap was 2 to 4.6 eV narrower than our G₀W₀'s and 3.8 narrower than one measured band gap, though 0.3 above one edge of absorption."}, "notes": ["Coordinates of k are in the reciprocal axes of the conventional cell."], "structure": {"cell": {"a": 6.479, "b": 9.936, "c": 11.227, "alpha": 108.34, "beta": 100.65, "gamma": 93.14}, "sites": [["C", "2i", -0.0062, 0.0251, 0.2565], ["C", "2i", 0.0375, 0.1049, 0.1805], ["C", "2i", 0.0556, 0.692, 0.3017], ["C", "2i", 0.0798, 0.8499, 0.3705], ["C", "2i", 0.1221, 0.3747, 0.8089], ["C", "2i", 0.1365, 0.9376, 0.2912], ["C", "2i", 0.196, 0.6267, 0.3595], ["C", "2i", 0.2283, 0.0973, 0.1411], ["C", "2i", 0.2401, 0.4771, 0.3311], ["C", "2i", 0.2635, 0.5802, 0.986], ["C", "2i", 0.2836, 0.7026, 0.5948], ["C", "2i", 0.3273, 0.9308, 0.25], ["C", "2i", 0.3209, 0.741, 0.4822], ["C", "2i", 0.3747, 1.0113, 0.1753], ["C", "2i", 0.4497, 0.2549, 0.5147], ["H", "2i", 0.0747, 0.8277, 0.847], ["H", "2i", 0.0628, 0.1178, 0.595], ["H", "2i", 0.1533, 0.9693, 0.7103], ["H", "2i", 0.1289, 0.4071, 0.2472], ["H", "2i", 0.2101, 0.6818, 0.032], ["H", "2i", 0.2305, 0.4413, 0.4127], ["H", "2i", 0.3012, 0.5228, 0.0538], ["H", "2i", 0.4003, 0.5966, 0.9468], ["H", "2i", 0.4005, 0.4677, 0.3138], ["H", "2i", 0.4409, 0.8626, 0.2754], ["H", "2i", 0.5213, 1.0057, 0.1418], ["O", "2i", 0.0884, 0.5017, 0.8834], ["O", "2i", 0.2503, 0.8721, 0.4823], ["O", "2i", 0.2817, 0.3187, 0.8268], ["N", "2i", 0.2545, 0.6639, 0.6776], ["N", "2i", 0.2734, 0.2605, 0.5175], ["Cl", "2i", 0.284, 0.1959, 0.0454]], "relaxed_in": "r²SCAN+rVV10", "starting_structure": "a measured one from the Crystallography Open Database"}, "values": {"band_gap_eV": 4.29, "gap_type": "direct", "valence_top_at": "zone-boundary point k = (0.5, 0, −0.5)", "conduction_bottom_at": "zone-boundary point k = (0.5, 0, −0.5)", "least_direct_gap_eV": 4.29, "band_gap_with_spin_orbit_eV": 4.29}, "ground_state": {"method": "r²SCAN+rVV10", "program": "dft", "energy_above_hull_meV_per_atom": 369, "band_gap_eV": 3.45, "magnetic_order": "none"}, "notes_on_the_results": {"notes": ["The valence bands are as high at the zone-boundary point k = (0.5, 0, 0), to within 0.01 eV.", "Spin–orbit coupling doesn't change the gap in r²SCAN on this structure, and so is taken not to change HSE06's.", "The remaining notes are on the crystal's structure and ground state.", "Its volume ends 6% smaller than in the measured structure from which it began. The calculation leaves out thermal and zero-point expansion."]}, "run_times": {"this_property": ["HSE06 single point with band energies (64 atoms, 12 k-points, bands at 6 k-points): 27 s on 32 vCPUs (AMD EPYC).", "r²SCAN single point, 2 runs (64 atoms): 8 s (16 k-points) and 22 s (60 k-points) on 16 vCPUs (AMD EPYC).", "r²SCAN single point with band energies, 2 runs (64 atoms, 16 k-points): 19 s (bands at 38 k-points) and 26 s (bands at 82 k-points) on 16 vCPUs (AMD EPYC).", "r²SCAN+SOC single point with band energies (64 atoms, 16 k-points, with a search for the band edges over many further k-points): 35 s on 16 vCPUs (AMD EPYC).", "Together these used 44 vCPU-minutes.", "Of these, the runs added for a study of the band edges with spin–orbit coupling (methods run: r²SCAN, r²SCAN+SOC) used 29 vCPU-minutes.", "A calculation may also rest on runs that weren't added for it."]}}